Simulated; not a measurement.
{"formula": "TlCu2HfBr8", "space_group": "P-1", "property": "band gap", "method": {"name": "HSE06, without phonons or spin–orbit coupling, but for the values that name the coupling", "program": "dft", "known_error": "We have no test on such magnets, and in our tests on 44 magnetic insulators of 3d metals HSE06 missed the measured gap by 0.7 eV on average."}, "notes": ["Whether the gap is direct is judged in the zone of the magnetic cell, which is twice as large as the crystal's primitive cell and folds its bands.", "That is with the moments along c, and is only an estimate, since a magnet's band edges may be other states in the two methods.", "The remaining notes are on the crystal's structure and ground state.", "r²SCAN binds monovalent Cu in halides too weakly against divalent Cu and the metal, by 0.3 to 0.5 eV for each Cu atom in our tests against measurement. So it makes the real CuCl, CuBr and CuI unstable, and halides with less Cu too stable.", "r²SCAN+rVV10 can choose the wrong magnetic order, or give one to a crystal that really has none."], "caution": "The crystal's structure or ground state is in some doubt; see the notes after the results.", "structure": {"cell": {"a": 6.442, "b": 6.792, "c": 8.774, "alpha": 71.08, "beta": 80.06, "gamma": 82.18}, "sites": [["Tl", "1a", 0, 0, 0], ["Cu", "2i", 0.4741, 0.5272, 0.8182], ["Hf", "1g", 0, 0.5, 0.5], ["Br", "2i", 0.0868, 0.5129, 0.7811], ["Br", "2i", 0.1494, 0.8541, 0.3555], ["Br", "2i", 0.3712, 0.2968, 0.4518], ["Br", "2i", 0.4973, 0.7751, 0.958]], "relaxed_in": "r²SCAN+rVV10", "starting_structure": "a calculated one from the Alexandria database"}, "values": {"band_gap_eV": 0.87, "gap_type": "indirect", "least_direct_gap_eV": 0.95, "band_gap_with_spin_orbit_eV": 0.87, "sizes_of_the_largest_moments_within_atomic_spheres_μB": {"Cu": 0.3}}, "ground_state": {"method": "r²SCAN+rVV10", "program": "dft", "energy_above_hull_meV_per_atom": 46, "band_gap_eV": 0.33, "band_gap_with_spin_orbit_eV": 0.32, "magnetic_order": "antiferromagnetic"}, "notes_on_the_results": {"notes": ["Spin–orbit coupling doesn't change the gap in r²SCAN+rVV10 on this structure, and so is taken not to change HSE06's.", "The coupling changes the ground state's gap by at most a third, and on average narrows its direct gaps by under a third of the least one, so the bands are taken not to be inverted by it.", "The remaining notes are on the crystal's structure and ground state.", "The ground state's band edges weren't searched for again with spin–orbit coupling, so its gap with that may be too wide."]}, "run_times": {"this_property": ["HSE06 single point with band energies (24 atoms, 12 k-points, bands at 6 k-points, spin-polarised): 75 s on 32 vCPUs (Intel Xeon).", "PBEsol+U single point (24 atoms, 4 k-points, spin-polarised): 18 s on 4 vCPUs (Intel Xeon).", "HSE06 single point (24 atoms, 12 k-points, spin-polarised): 44 s on 32 vCPUs (Intel Xeon).", "Together these used 65 vCPU-minutes."]}}